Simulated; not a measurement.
{"property": "capture of carriers at a defect's level", "host": "wurtzite AlN", "formula": "AlN", "space_group": "P6_3mc", "defect": "an interstitial Al", "symbol": "Al_i", "level": "(0/-1)", "method": "Every value is calculated by DFT, and not measured, in our plane-wave PAW DFT code. Each is under its method's name: the screened hybrid HSE06; DD-r²SCAN, which is r²SCAN with a share of 1/ε∞ = 0.236 of unscreened exact exchange; the middle-range hybrid HISS; or plain r²SCAN, whose gap is too narrow. The cell has 160 sites, on r²SCAN's lattice, with one mean-value k-point and smooth cutoffs centred on 480 eV (HSE06 and HISS) and 510 eV (DD-r²SCAN and r²SCAN). Each charge's start came from a search of many sites, shapes and spins in r²SCAN and HSE06. HSE06 relaxed those starts. To find two states that a downhill path joins, one charge's structure is then given the other charge and relaxed. Each method relaxed both states at those spins, and followed each along the line through the minima, with closed shells kept unpolarised. Lower electronic states were searched for at both minima's structures, and not at the other points. The points take a looser SCF tolerance than the default, which moved a test's energy by under 0.2 meV. Where the carrier leaves its orbital on the defect, the difference of the two curves is extended as a straight line. Levels have Kumagai and Oba's correction (Phys. Rev. B 89, 195205), and count from that method's own band edges. The ions beyond the cell are added, as a second vibration that a point charge displaces, to the relaxation energies, Huang–Rhys factors, light, barriers and cross-sections. Cross-sections follow Alkauskas, Yan and Van de Walle (Phys. Rev. B 90, 075202), on each method's anharmonic curves. All take HSE06's electron–phonon coupling with the bands within 26 meV of the edge, uncorrected for the cell's charge, and a point charge's Sommerfeld factor at HSE06's harmonic mean mass. That analysis is by our own code. There is no spin–orbit coupling, dispersion term, vibrational entropy or narrowing of the gap by vibrations.", "lab_check": {"result": "This kind missed most of the marks that were set before it was compared with measurements. Only its levels passed. The figures are HSE06's, mostly for Si, Ge and GaN, and no gate oxide or silicon nitride was checked.", "levels": "Passed in HSE06 and DD-r²SCAN, and missed in the other two. 55 of 57 were found, and missed by 0.13 eV on average (10% of the gap), and by up to 0.67. DD-r²SCAN's missed by 0.13, HISS's by 0.18 and r²SCAN's by 0.28. Differences within a host missed by 0.14 eV, which is 90% of their mean size, though those over 0.2 eV had the right sign in 93% of pairs. The only three in oxides (Ga₂O₃ and ZnO) were all about 0.4 eV too shallow (34 to 71% of their depth). HSE06's gaps of GaN and AlN are 8% too narrow, and the other hybrids' 5 to 16% too wide. Oxides' gaps may be further off.", "relaxation_energies": "Missed. 20 were too large by 0.17 eV on average (53% of the measured mean), as an offset and not a factor, and the other hybrids' were larger still. In GaN about 0.07 eV of that comes from how the measured ones are defined. Changes within a host were good to 28%, and those over 0.1 eV had the right sign in 96% of pairs. Ten phonon energies were 37% too low, largely as they leave out the ions beyond the cell.", "light": "Missed. All 16 energies were too low, by 0.45 eV on average (17%; DD-r²SCAN's missed by 12% and HISS's by 11%) and by up to 1.3 in ZnO, though changes over 0.2 eV within a host all had the right sign. Ten widths in GaN were within 11% on average, but their order was unreliable.", "cross_sections": "Missed badly. 30 of 44 got a value. The 16 that release under three times their relaxation energy were off by a median factor of 10, and by up to 10⁵. The other 14 were off by a median factor of about 6,000, and by up to 10¹⁰ or more, nearly all too low, as were all 7 at attractive centres.", "barriers": "Missed. The cross-sections' own had a value for only 11, which missed by 0.02 eV on average, or as much as their size. Of the 16 classical barriers on the curves, 8 were under 0.1 eV, and the rest were 0.12 to 2.3 eV. So a high barrier or a small cross-section here doesn't show that the real capture is slow."}, "known_error": "A random sample, of 69 levels of 25 defects, was repeated in HSE06 in a cell about twice as large, at one k-point. In gaps over 2 eV the levels moved by 0.3% of the gap on average, the relaxation energies by 1.5% of their mean and the barriers by 5% of theirs. In narrower gaps those were 1.3%, 7% and 27%, the last mostly in a few cases. Cross-sections typically moved under twofold, but at worst by over 10⁵ (in Ge). By the later, fuller set of those repeats, about one in nine distances between the minima, and one in seven Huang–Rhys factors, moved by 10% or more. Searching 26 crossings in all coordinates changed their barriers by about 20% of their mean, and lowered 5 by over 0.1 eV. In a small cell, VASP's HSE06 repeated 172 sums of the two relaxation energies to 0.3% of their mean in the wider gaps, and to 0.5% in the narrower. In one more it ended in another electronic state, and was 55% higher. A barrier that rests on an extended curve is rough. Searching 47 defects again, with three times the random moves, found a state that was over 0.1 eV lower at 5 of their 154 stable charges (3%), all in oxides.", "definitions": "Q is the mass-weighted distance along the straight line from the higher charge's minimum (x = 0) to the lower's (x = 1). A charge's relaxation energy is its energy at the other's structure above its own minimum. Its phonon energy is from the cell's curvature along Q about that minimum, and its Huang–Rhys factor counts the phonons in its relaxation. A barrier on the curves is the least classical energy at which the two states meet, with the carrier at its band's edge. Tunnelling or a crossing off the line can make a real activation energy far lower, and a repulsive centre's field adds to it. Marcus's is (released − λ)²/4λ, for the mean relaxation energy λ, where the two are within twofold. A capture is inverted if it releases more than the final charge's relaxation energy. Light's energies are vertical ones, between the level and that band's edge. They're given where they lie in the gap and both charges keep the carrier on the defect, and don't show that it glows. A width is at half height, for a Gaussian. It takes one vibration along the line for all those in the cell, and so is narrower than they would give wherever soft and stiff ones both take part. A cross-section is for direct capture by many phonons alone, into one final structure, and is the coefficient over √(3kT/m), with the density-of-states mass. It leaves out capture through excited or hydrogen-like states, other vibrations, Auger capture and light, so a real one can be far larger. The carrier is taken to be in its band, though many oxides trap holes by themselves. A host's atom between the sites, with an empty site beside it, has sometimes just swung aside by about 1 Å, with its bonds whole. A small v is a vacancy.", "notes_with_values_in_HSE06_unless_they_name_another_method": ["Some of these results are doubtful; see the notes after them."], "band_gap_eV": {"HSE06": 5.59, "DD-r²SCAN": 6.65, "HISS": 6.62, "r²SCAN": 4.91}, "level_above_valence_band_eV": {"HSE06": 5.26, "DD-r²SCAN": 5.93, "HISS": 5.9, "r²SCAN": 4.76}, "distance_between_the_minima_u½Å": {"HSE06": 1.77, "DD-r²SCAN": 1.76, "HISS": 1.71, "r²SCAN": 1.83}, "longest_move_of_an_atom_Å": {"HSE06": 0.15, "DD-r²SCAN": 0.15, "HISS": 0.14, "r²SCAN": 0.16}, "part_of_each_relaxation_energy_from_ions_beyond_the_cell_eV": 0.2, "states": [{"charge": 0, "net_spin_μB": 1, "structure_in_HSE06": "One Al lies between the sites, with 3 N at 1.85 to 2.00 Å and 6 Al at 2.30 to 2.57 Å. Of the host's other atoms, these have drawn together: Al–N from 3.08 to 2.11 Å. Of the host's other atoms, these have drawn apart: Al–N from 1.90 to 3.26 Å.", "relaxation_energy_eV": {"HSE06": 0.85, "DD-r²SCAN": 0.9, "HISS": 0.92, "r²SCAN": 0.84}, "phonon_energy_meV": {"HSE06": 41, "DD-r²SCAN": 43, "HISS": 45, "r²SCAN": 39}, "Huang_Rhys_factor": {"HSE06": 18.0, "DD-r²SCAN": 18.0, "HISS": 18.0, "r²SCAN": 18.0}}, {"charge": -1, "net_spin_μB": 0, "structure_in_HSE06": "One N lies between the sites, with 5 Al at 1.85 to 2.01 Å. One Al lies between the sites, with 3 N at 1.85 to 2.07 Å and 6 Al at 2.28 to 2.58 Å. A 4-fold site of N is empty, 1.02 Å from the N and 1.43 Å from the Al. Those two atoms are 1.85 Å apart.", "relaxation_energy_eV": {"HSE06": 0.74, "DD-r²SCAN": 0.79, "HISS": 0.82, "r²SCAN": 0.71}, "phonon_energy_meV": {"HSE06": 41, "DD-r²SCAN": 42, "HISS": 44, "r²SCAN": 39}, "Huang_Rhys_factor": {"HSE06": 15.0, "DD-r²SCAN": 16.0, "HISS": 16.0, "r²SCAN": 15.0}}], "electron_capture": {"reaction": "Al_i(0) + e⁻ → Al_i(-1)", "centre": "neutral", "energy_released_eV": {"HSE06": 0.34, "DD-r²SCAN": 0.72, "HISS": 0.72, "r²SCAN": 0.15}, "barrier_on_the_curves_eV": {"HSE06": 0.06, "DD-r²SCAN": 0.0, "HISS": 0.0}, "Marcus's_barrier_eV": {"HSE06": 0.07, "DD-r²SCAN": 0.0, "HISS": 0.01, "r²SCAN": 0.13}, "absorbed_light_that_frees_the_carrier_eV": {"HSE06": 1.19, "DD-r²SCAN": 1.61, "HISS": 1.64, "r²SCAN": 0.99}, "doubts_on_the_cross_section": "With the coupling at Al_i(0) instead, HSE06 gives 1.9e-17 cm².", "direct_multiphonon_cross_section_at_300_K_cm²": {"HSE06": 9.6e-19, "DD-r²SCAN": 8.2e-18, "HISS": 7.1e-18, "r²SCAN": 8.4e-20}, "its_range_among_the_hybrids_in_decades": 0.9, "in_HSE06": {"coupling_eV_per_u½Å": 0.0015, "coupling_taken_at": "Al_i(-1)", "Sommerfeld_factor_at_300_K": 1.0, "coefficient_at_300_K_cm³_per_s": 2.1e-11, "cross_section_cm²": {"150 K": 9.9e-19, "450 K": 1e-18}, "its_activation_energy_near_300_K_eV": 0.0}}, "hole_capture": {"reaction": "Al_i(-1) + h⁺ → Al_i(0)", "centre": "attractive", "energy_released_eV": {"HSE06": 5.26, "DD-r²SCAN": 5.93, "HISS": 5.9, "r²SCAN": 4.76}, "barrier_on_the_curves_eV": {"HSE06": "over 2.5", "DD-r²SCAN": "over 2.5", "HISS": "over 2.5", "r²SCAN": "over 2.5"}, "Marcus's_barrier_eV": {"HSE06": "over 2.5", "DD-r²SCAN": "over 2.5", "HISS": "over 2.5", "r²SCAN": "over 2.5"}, "emitted_light_eV": {"HSE06": 4.41, "DD-r²SCAN": 5.03, "HISS": 4.98, "r²SCAN": 3.92}, "its_width_at_0_K_eV": {"HSE06": 0.53, "DD-r²SCAN": 0.55, "HISS": 0.56, "r²SCAN": 0.52}, "doubts_on_the_cross_section": "In HSE06 the capture releases over three times its relaxation energy, where one vibration gives far too little, and other routes usually take over. An attractive centre often captures much faster through its hydrogen-like states.", "direct_multiphonon_cross_section_at_300_K_cm²": {"HSE06": "under 1e-24", "DD-r²SCAN": "under 1e-24", "HISS": "under 1e-24", "r²SCAN": "under 1e-24"}, "in_HSE06": {"coupling_eV_per_u½Å": 0.013, "coupling_taken_at": "Al_i(0)", "Sommerfeld_factor_at_300_K": 16.0}}, "agreement_between_methods": {"the_level_lies": {"in the gap's upper half": "HSE06, DD-r²SCAN, HISS and r²SCAN"}, "the_lower_barrier_on_the_curves_is": {"the electron's": "HSE06, DD-r²SCAN, HISS and r²SCAN"}, "the_electron's_capture_is": {"not inverted": "HSE06, DD-r²SCAN, HISS and r²SCAN"}, "the_hole's_capture_is": {"inverted": "HSE06, DD-r²SCAN, HISS and r²SCAN"}, "range_of_λ_among_the_hybrids_as_percent_of_its_mean": 9}, "atoms_in_HSE06": {"orbital_that_takes_the_carrier": "By Löwdin's projections at x = 0.5 and one k-point, which can make like atoms differ, it has 19% on Al1 (mostly p), 16% on Al2 (mostly p), 7% on N1 (mostly p), 6% on Al5 (mostly p), 6% on Al6 (mostly p) and 5% on N4 (mostly p), and 5% on the half of the atoms that is furthest from the defect.", "bonds_and_near_distances_that_change_most_Å_from_0_to_-1": ["Al8–N1 2.109 → 2.010", "Al7–N6 1.910 → 1.982", "N3–Al1 1.999 → 2.071", "N2–Al1 1.998 → 2.063", "Al5–N2 2.118 → 2.171", "N5–Al6 1.906 → 1.959"], "columns": "atom | place at x = 0, in Å from the defect's middle | move to x = 1, in Å | moments at x = 0 and 1, in μB", "nearest_atoms": ["Al1 | 0.00 0.00 0.00 | -0.01 0.04 0.00 | 0.15 0.00", "N1 | 0.00 1.22 1.39 | 0.00 -0.08 0.10 | 0.06 0.00", "N2 | -1.50 -1.20 0.57 | -0.03 -0.01 0.06 | 0.03 0.00", "N3 | 1.50 -1.20 0.57 | 0.03 -0.01 0.06 | 0.03 0.00", "Al2 | 0.00 1.34 -1.86 | 0.00 0.12 0.09 | 0.14 0.00", "Al3 | 1.78 0.53 1.45 | 0.01 -0.04 0.03 | 0.02 0.00", "Al4 | -1.78 0.53 1.46 | -0.01 -0.03 0.04 | 0.02 0.00", "Al5 | -1.48 -1.26 -1.55 | 0.09 0.02 0.01 | 0.07 0.00", "Al6 | 1.48 -1.25 -1.55 | -0.09 0.02 0.02 | 0.07 0.00", "N4 | 0.00 -2.30 -2.12 | 0.00 -0.06 -0.06 | 0.06 0.00", "Al7 | 0.00 3.11 1.19 | 0.00 -0.10 -0.10 | 0.03 0.00", "Al8 | 0.00 1.37 3.50 | 0.00 -0.02 -0.01 | 0.01 0.00", "N5 | 3.08 -2.20 -1.98 | -0.03 0.02 0.01 | 0.00 0.00", "N6 | 0.00 3.24 3.09 | 0.00 -0.02 -0.04 | 0.00 0.00"]}, "curves_in_HSE06": {"columns": "x | Q in u½Å | the cell's energy in eV above its own minimum, of Al_i(0) | of Al_i(-1). Brackets mark a point that the curve leaves out, as one charge's electrons are changing their state there or before it, and a dash one that wasn't obtained.", "points": ["-2.44 | -4.32 | 2.731 | –", "-1.61 | -2.84 | 1.322 | (2.432)", "-1.00 | -1.77 | 0.576 | (1.718)", "-0.47 | -0.83 | 0.133 | 1.057", "0.00 | 0.00 | 0.000 | 0.539", "0.25 | 0.44 | 0.040 | 0.316", "0.50 | 0.89 | 0.160 | 0.145", "0.75 | 1.33 | 0.364 | 0.038", "1.00 | 1.77 | 0.651 | 0.000", "1.49 | 2.63 | 1.457 | 0.153", "1.96 | 3.46 | 2.545 | 0.614", "2.42 | 4.29 | 3.941 | 1.412", "2.90 | 5.14 | 5.699 | 2.613"]}, "host_crystal": {"primitive_cell_Å": ["3.1071 0.0000 0.0000", "-1.5536 2.6908 0.0000", "0.0000 0.0000 4.9789"], "supercell_matrix": [[-4, 0, 0], [1, -2, 2], [2, 5, 0]], "nearest_image_Å": 12.4, "means_over_directions_in_r²SCAN": {"optical_permittivity": 4.24, "static_permittivity": 8.23, "mean_longitudinal_optical_phonon_meV": 113}, "masses_of_one_band_and_valley_in_HSE06": {"electron": {"density_of_states": 0.3, "harmonic_mean": 0.3}, "hole": {"density_of_states": 1.6, "harmonic_mean": 0.64}}}, "notes_on_the_results": {"notes_with_values_in_HSE06_unless_they_name_another_method": ["This Al_i(-1) lies 0.17 eV above the lowest that was found at that charge, and so is metastable. The level between the two charges' lowest states is at 5.09 eV from the valence band's edge."]}, "run_times": ["HSE06 relaxation and search for lower electronic states in our DFT code, 4 runs (161 atoms): 17 to 32 s each on one H100.", "HSE06 in our DFT code: both charges' relaxations, the points of both curves, and the searches for lower electronic states (161 atoms): 110 s on one H100.", "HSE06 relaxation of the perfect supercell, and band edges in the primitive cell, in our DFT code (160 atoms): 16 s on one H200.", "HSE06 electron–phonon couplings with the band edges in our DFT code (161 atoms): 84 s on one H100.", "DD-r²SCAN in our DFT code: both charges' relaxations, the points of both curves, and the searches for lower electronic states (161 atoms): 155 s on one H100.", "DD-r²SCAN relaxation of the perfect supercell, and band edges in the primitive cell, in our DFT code (160 atoms): 17 s on one H200.", "HISS in our DFT code: both charges' relaxations, the points of both curves, and the searches for lower electronic states (161 atoms): 141 s on one H100.", "HISS relaxation of the perfect supercell, and band edges in the primitive cell, in our DFT code (160 atoms): 34 s on one H200.", "r²SCAN in our DFT code: both charges' relaxations, the points of both curves, and the searches for lower electronic states (161 atoms): 604 s on 32 vCPUs (AMD EPYC 9755).", "r²SCAN relaxation of the perfect supercell, and band edges in the primitive cell, in our DFT code (160 atoms): 12 s on one H200."]}